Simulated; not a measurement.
{"formula": "BaPtZn4", "space_group": "Pmma", "property": "optical response and colour of a metal", "method": {"name": "r²SCAN", "program": "dft", "known_error": "In our tests on 21 metals, its reflectance near 633 nm missed the measured one by 4 percentage points in the median, but by 19 to 28 in copper, TiN and AuAl₂, and in an earlier test by 38 in VN."}, "notes": ["The spectrum is that of independent particles, without local fields or spin–orbit coupling. The free electrons' damping isn't calculated, but taken as 0.1 eV. The transitions between bands are smeared by 0.1 eV, and their lifetimes, which would smooth peaks and dips, are left out.", "A reflectance is a flat surface's at normal incidence, and the colour is that of its mirror reflection in daylight. They and ε are means over polarisations. The film is free-standing and has that mean ε, and the sunlight is AM1.5G. The sphere is far smaller than the wavelength, and a value for a range is a mean over photon energy.", "The lowest plasmon is taken as the first energy at which ε₁ rises through zero with an ε₂ under 2, or under 5 if that zero is sharp. The strongest peak of energy loss can lie far higher. Over 8 eV ε₁ often grazes zero, so the plasmon can be many eV wide, and another zero could have counted. Its energy hasn't been tested against measurement."], "structure": {"cell": {"a": 7.901, "b": 4.135, "c": 7.788}, "sites": [["Ba", "2e", 0.25, 0, 0.4068], ["Pt", "2e", 0.25, 0, 0.8132], ["Zn", "2a", 0, 0, 0], ["Zn", "2f", 0.25, 0.5, 0.0595], ["Zn", "4j", 0.0559, 0.5, 0.7712]], "relaxed_in": "r²SCAN", "starting_structure": "a calculated one from the Alexandria database"}, "values": {"unscreened_plasma_energy_of_free_electrons_eV": 4.32, "least_unscreened_plasma_energy_over_polarisations_eV": 2.71, "polarisation_of_plasmon_and_onset": "along b", "lowest_plasmon_eV": 10.46, "interband_onset_eV": null, "reflectance_percent": {"450 nm": 54, "550 nm": 53, "633 nm": 64, "650 nm": 65}, "permittivity_at_633_nm": {"ε1": -8.4, "ε2": 11}, "interband_ε2": {"0.5 eV": 84, "0.75 eV": 46, "1 eV": 39, "1.25 eV": 28, "1.5 eV": 18, "2 eV": 10, "3 eV": 8.0, "5 eV": 5.7}, "plasmonic_quality_−ε1/ε2_at_633_nm": 0.79, "colour_CIELAB": {"L*": 79, "a*": 6, "b*": 2, "C*": 7}, "sunlight_absorbed_by_an_opaque_piece_percent": 34, "daylight_through_a_10_nm_film_percent": 37, "width_of_hyperbolic_range_eV": 0.0, "absorption_of_a_small_sphere_in_water_um2_per_um3": {"400 to 700 nm": 24, "700 to 1350 nm": 5.0}, "mean_interband_ε2_from_800_to_2500_nm": 39}, "ground_state": {"method": "r²SCAN", "program": "dft", "energy_above_hull_meV_per_atom": 71, "magnetic_order": "none"}, "notes_on_the_results": {"notes": ["The free electrons' plasma energy is 4.32 eV (4.5 along a, 5.3 along b and 2.7 along c). The plasmon is given for light polarised along b, where the crystal conducts best. With the transitions between bands, the lowest plasmon lies at 10.46 eV, where that polarisation's ε₁ rises through zero and ε₂, with the free electrons' part, is 1.1.", "For light polarised along b, the ε₂ of the transitions between bands is already over 1 at 0.3 eV, the lowest energy that is looked at, so no onset is given. A clear window, in which it stays under 1 just above the plasmon, is looked for only where the plasmon lies under 5 eV.", "At 633 nm, by axis, ε is −9.4 + 8.1i along a, −16 + 11i along b and 0.37 + 13i along c. Depending on the polarisation, it reflects 69% along a, 78% along b and 46% along c, a contrast of 32 points.", "The absorption of a small sphere of it in water has no strong, clear peak between 0.5 and 5 eV, but rises to 99 μm² per μm³ by 5 eV. The sphere's plasmon needs ε₁ near −3.5 and a small ε₂.", "From 3.64 eV to 4.72 eV, ε₁ is negative for one polarisation and positive for another, and that is the widest of several such stretches. But to count as hyperbolic it has to be larger in size than ε₂ in both, and no such range is 0.05 eV wide. Within that stretch it comes nearest at 4.32 eV, where ε is −2.1 + 6.2i along a, −2.4 + 5.5i along b and 0.83 + 7.4i along c."]}, "run_times": {"this_property": ["r²SCAN single point with independent-particle optics (12 atoms, 224 k-points, 112-point k-mesh for the optics, 171 bands, k·p interpolation between the k-points): 2.7 min on 4 vCPUs (AMD EPYC)."]}}